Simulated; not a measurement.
{"formula": "Hf2Mn3Al", "space_group": "R-3m", "property": "magnetic moments under pressure", "method": {"name": "r²SCAN, from cells of slightly less and more volume with the shape and atoms relaxed, at 0 K", "program": "dft", "known_error": "In our tests of r²SCAN on three strongly magnetic metals, the net moment's fall with pressure was within 12% of the measured one in two of them, but three times too small in YFe₂, and in 29 crystals whose d ln m/d ln V was 1 or more, another meta-GGA found no magnetic order in half, and typically differed by a factor of two in the rest."}, "notes": ["r²SCAN can give V, Cr or Mn moments that are too large, or that the real metal lacks, and may then make it far too soft. In one test, on ten metals in which a third or more of the atoms were of those elements and had at least 1 μB, three bulk moduli were 24 to 43% below the measured ones, and the rest within 18%.", "The values leave out spin–orbit coupling.", "The remaining notes are on the crystal's structure and ground state.", "r²SCAN can give a metal moments that are too large, or that the real one lacks, and can choose the wrong order.", "r²SCAN's large moments on Mn made several metals' volumes over 5% too large in our tests."], "caution": "The crystal's structure or ground state is in some doubt; see the notes after the results.", "values": {"log_moment_slope_with_log_volume": 1.34, "hydrostatic_bulk_modulus_GPa": 96.9}, "structure": {"cell": {"a": 5.161, "c": 12.721}, "sites": [["Hf", "6c", 0, 0, 0.379], ["Mn", "9d", 0.5, 0, 0.5], ["Al", "3a", 0, 0, 0]], "relaxed_in": "r²SCAN", "starting_structure": "a calculated one from the Alexandria database"}, "ground_state": {"method": "r²SCAN", "program": "dft", "energy_above_hull_meV_per_atom": 14, "magnetic_order": "antiferromagnetic"}, "notes_on_the_results": {"notes": ["With 2% less and more volume (steps of 0.02 in ln V), and the shape and atoms relaxed, in the same magnetic order, the pressure changes by +2.00 and −1.88 GPa, which is a bulk modulus of 96.9 GPa. Each 1% of volume changes a by 0.35% and c by 0.31%.", "The integral of the spin density's size, which is 1.84 μB per atom, changes by −2.77% when squeezed and by +2.61% when stretched, so d ln m/d ln V is 1.34.", "The remaining notes are on the crystal's structure and ground state.", "Another structure of this formula, one from OQMD in space group P6_3/mmc, lies 12 meV per atom below the crystal.", "A non-collinear magnetic order, of which none was calculated, is likely to be lower.", "In its magnetic order, a distortion strains the crystal by up to 2.1% and shifts atoms by up to 0.02 Å, which is averaged out in the structure that is given."]}, "run_times": {"this_property": ["r²SCAN relaxation in a fixed cell, 7 runs (12 atoms, 480 k-points, spin-polarised): from 20 s (2 steps) to 78 s (3 steps) on 16 vCPUs, summing to 6.5 min."]}}